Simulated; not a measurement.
{"formula": "Rb2TiO3", "space_group": "Cmce", "property": "band gap under pressure", "method": {"name": "r²SCAN, from cells of slightly less and more volume with the shape and atoms relaxed, at 0 K", "program": "dft", "known_error": "In our tests of r²SCAN on nine mostly stiff crystals without moments, the gap's dE/d ln V was on average 1.0 eV from the measured one and its dE/dP 7 meV per GPa, though a soft crystal's error per GPa can be many times that."}, "notes": ["The remaining notes are on the crystal's structure and ground state.", "A real form can lie above another if it is made at high pressure or temperature. DFT can also misrank two forms, as r²SCAN puts rutile above anatase, and hcp Co above bcc.", "In a wide-gap oxide of Ti, V, Nb, Ta, Mo or W, the gap in r²SCAN is typically 0 to 15% below the measured edge of absorption, by our tests."], "caution": "Some of these results are doubtful; see the notes after them.", "structure": {"cell": {"a": 6.008, "b": 11.936, "c": 13.338}, "sites": [["Rb", "8f", 0, 0.0578, 0.1368], ["Rb", "8f", 0, 0.131, 0.5738], ["Ti", "8f", 0, 0.2456, 0.33], ["O", "8e", 0.25, 0.2775, 0.25], ["O", "8f", 0, 0.1018, 0.362], ["O", "8f", 0, 0.1684, 0.9378]], "relaxed_in": "r²SCAN", "starting_structure": "a calculated one from the Materials Project"}, "values": {"gap_slope_with_pressure_meV_per_GPa": 33.3, "gap_slope_with_log_volume_eV": -1.15, "least_direct_gap_slope_with_log_volume_eV": -0.92, "hydrostatic_bulk_modulus_GPa": 34.5}, "ground_state": {"method": "r²SCAN", "program": "dft", "energy_above_hull_meV_per_atom": 6, "band_gap_eV": 4.46, "magnetic_order": "none"}, "notes_on_the_results": {"notes": ["With 2% less and more volume (steps of 0.02 in ln V), and the shape and atoms relaxed, the pressure changes by +0.73 and −0.65 GPa, which is a bulk modulus of 34.5 GPa. Each 1% of volume changes a by 0.25%, b by 0.40% and c by 0.36%.", "The r²SCAN gap changes by +23 meV when squeezed and by −23 meV when stretched, so dE/d ln V is −1.15 eV and dE/dP is 33.3 meV per GPa.", "The least direct gap changes by +17 meV when squeezed and by −19 meV when stretched, so its dE/d ln V is −0.92 eV and its dE/dP is 26.7 meV per GPa.", "A slope of under 1 eV in the volume is within the method's error, so even its sign is unsure.", "The remaining notes are on the crystal's structure and ground state.", "The crystal lies 6 meV per atom above another structure of this formula, one built by analogy with a form of K₂TiO₃, in space group Cmcm."]}, "run_times": {"this_property": ["r²SCAN relaxation in a fixed cell, 6 runs (24 atoms, 108 k-points): from 19 s (3 steps) to 36 s (5 steps) on 16 vCPUs (AMD EPYC), summing to 2.8 min.", "r²SCAN single point with band energies, 3 runs (24 atoms, 24 k-points, bands at 25 k-points): 7 to 13 s each on 16 vCPUs (AMD EPYC), summing to 30 s.", "Together these used 52 vCPU-minutes."]}}